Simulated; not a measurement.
{"film": "amorphous In–Ga–Zn oxide (In:Ga:Zn = 1:1:2)", "defect": "two H in an oxygen vacancy", "method": "Plane-wave PAW DFT in VASP 6.6.1, with the potentials In_d, Ga_d_GW, Zn, O and H, at 450 eV, in a periodic amorphous cell of about 72 metal atoms, made self-consistent at the one k-point (¼, ¼, ¼). Each run begins with a rough one in PBEsol, which in a charged cell gives a BRMIX warning, as it starts from neutral atoms. Every run is a single point at a structure that r²SCAN relaxed in our DFT code, in a cell that a learned potential had quenched. A defect's structure is a minimum from a search about one site. It needn't be the lowest there, nor its charge the stable one. The cell has one defect for about 100 O, and a uniform background cancels any charge. Its O are matched to the perfect film's by the least movement, which also names any vacant site, and a distance from the defect is from the nearest of that site and its H. r²SCAN and LAK are meta-GGAs, and HSE06 is a screened hybrid. A shift is a core electron's binding energy, as XPS sees it, less its element's mean in the perfect cell. An initial-state shift has no hole, and is that of the depth of r²SCAN's 1s level, for the metals too. A shift with the hole comes from the cost in total energy of taking an electron from one atom's O 1s, In 3d, Ga 2p or Zn 2p shell and out of the cell, while the valence electrons relax, without spin, and the atoms and the other core electrons are held. That cost less the 1s level's depth is set against its mean over eight O, or two atoms of that metal, drawn at random from the perfect cell, and the difference is added to the initial-state shift. A defect's cell is aligned with the perfect one on the levels of the half of the atoms that lie furthest from the defect. The atoms described are any hydroxyl's O, the nearest metal to any H on metal and, where electrons are trapped, the nearby metal or pair of metals whose spheres gain most s electrons in r²SCAN. Beside an H, those must also match the metals that hold the electrons in our DFT code. If that leaves no O or no metal, the most changed one is added, which is that within 4 Å whose 1s level the defect moves most, up or down. In, Ga and Zn count as bonded to O within 2.65, 2.35 and 2.5 Å, and to H within 2.45, 2.2 and 2.25, and H to O within 1.3.", "film's_making": "The film is modelled by 8 cubic, periodic and stoichiometric cells of 162 atoms, with no surface and no hydrogen of their own. A learned potential cooled each from a melt, at 30 K/ps from 1,900 to 700 K, at no pressure. Most compositions were cooled more slowly, but those like this one then tend to crystallise. r²SCAN relaxed the cells to zero pressure, though a cube keeps a shear stress of about 1 GPa, and aged them: it put a vacancy (neutral, and +2) or a proton at each O, or a hydride beside each metal atom, relaxed, undid that and relaxed again, and kept any form that was over 0.04 eV lower with no O–O or metal–metal bond. A wider search can still find lower ones. A sputtered or ALD film isn't made so, and its structure may differ.", "known_errors": "An initial-state shift can have the wrong sign beside a defect: in our first 450 or so defects, r²SCAN's hole added 0.4 to 1.0 eV at a hydroxyl, and took 0.3 to 1.0 eV from a metal with trapped electrons, 0.2 ± 0.1 from a hydride's metal and 0.1 ± 0.2 from an O beside a vacancy. Beside a charged defect that was alone, with no free carriers, the shifts would be roughly 0.2 eV higher for each positive charge and lower for each negative one, which can be 100% of them, and that isn't added. The few drawn atoms leave the zero of the shifts with a hole unsure by about 0.04 eV, or 8% of a shift of 0.5 eV. In five defects' cells, a cutoff of 600 eV or four k-points moved r²SCAN's shifts by at most 0.01 eV, or 2% of their mean size. Between gases, such shifts were within about 5% of those of PySCF with all electrons, though each metal had only two or three gases. No larger cell was tried, and no second code has repeated a film.", "lab_check": "Against hydroxyls' measured O 1s shifts in eight crystalline hydroxides and oxyhydroxides, r²SCAN's were 14% (0.16 eV) off on average, mostly too small, which passes our bar of 25%. LAK's and HSE06's were 12% off. In amorphous InGaZnO₄, ZnGa₂O₄ and ZnAl₂O₄, seven separations of O 1s from a metal's line, less the same in that metal's own oxide, were 92% (0.23 eV) off in r²SCAN, which misses that bar, though the sources themselves scatter by 0.1 to 0.3 eV. The shifts of metal–metal bonds in GaSe and InSe had the right sign and were 33% too small, but are too few for a test. No shift at a vacancy or a hydride was checked.", "series": "XPS shifts: pairs of H in oxygen vacancies in amorphous In–Ga–Zn oxide (In:Ga:Zn = 1:1:2)", "cell": {"name": "cell 7, site 108", "atoms_with_no_defect": "In18 Ga18 Zn36 O90", "side_Å": 12.91, "film's_density_g/cm³": 5.67}, "charge": "+2", "hydrogen_is": "one H on metal and a hydroxyl", "metals_about_the_vacant_site_in_the_perfect_film": "GaZn2", "atoms_within_4_Å_of_the_defect_or_described_below,_by_their_numbers_in_this_cell,_xyz_in_Å": "the vacant site: -0.23 -0.04 0.32; H 161: 0.00 0.00 0.00; H 162: 2.32 -0.46 0.70; O 143: 3.11 -0.32 0.15; Ga 35: -0.19 -1.14 -1.18; Zn 52: -0.11 1.96 -0.07; O 101: 1.27 -1.48 2.54; Zn 58: -1.38 0.94 2.31; In 7: 4.97 0.00 1.23; In 5: 3.30 1.67 -0.77; Zn 48: 2.20 -2.99 1.84; O 90: -0.95 -0.28 -2.62; Zn 51: 2.01 0.00 3.50; O 120: -1.67 2.10 -1.12; O 84: 1.43 -1.88 -1.75; O 153: -1.26 -2.57 -0.82; O 85: -0.69 2.57 1.70; O 100: 4.09 0.10 3.21; O 86: 1.51 2.74 -0.58; Ga 18: -2.42 0.69 -2.00; O 146: 4.18 2.12 1.28; Zn 67: -2.62 -2.39 0.74; O 160: -1.27 -0.46 3.52; O 106: -3.42 -0.38 -0.84; O 87: 4.09 -2.82 2.43; Ga 21: -0.35 -2.04 3.15; O 140: -1.35 -3.07 2.02; O 150: 5.41 0.86 -0.75; O 72: -3.21 1.48 1.86; O 117: 1.70 1.92 3.43; O 145: 1.37 -4.07 0.47; O 121: 2.68 1.13 -2.72; Ga 26: 1.74 -3.67 -1.29; In 11: 2.66 -0.91 -3.14", "about_this_form": ["The perfect film here is a lower form of the cell, to which the search for this defect led, though the drawn atoms are the first form's."], "atoms": [{"line": "O 1s of atom 143", "is": "a hydroxyl's O", "neighbours_(and_how_many_O_each_metal_has)": "In at 2.18 Å (6 O), In at 2.19 Å (6 O); H at 0.967 Å", "from_the_defect_Å": 0.97, "in_the_perfect_film": "Zn at 1.95 Å (4 O), In at 2.10 Å (6 O), In at 2.21 Å (6 O)", "moved_from_there_Å": 0.26, "initial-state_shift_in_r²SCAN_eV": 0.44, "of_which_the_change_from_the_perfect_film_eV": 1.22, "shift_with_the_hole_eV": {"r²SCAN": 1.12, "LAK": 1.3, "HSE06": 1.16}}, {"line": "Ga 2p of atom 35", "is": "the nearest metal to an H on metal", "neighbours": "O at 1.82, 1.85 and 1.87 Å; H at 1.65 Å; nearest metal Ga at 3.00 Å", "from_the_defect_Å": 1.65, "in_the_perfect_film": "O at 1.82, 1.83, 1.87 and 1.89 Å; nearest metal Ga at 3.00 Å", "moved_from_there_Å": 0.11, "initial-state_shift_in_r²SCAN_eV": 0.53, "of_which_the_change_from_the_perfect_film_eV": 0.64, "shift_with_the_hole_eV": {"r²SCAN": 0.31, "LAK": 0.32, "HSE06": 0.34}}], "other_atoms_within_4_Å": {"columns": "the atom (and its neighbours), its distance from the defect in Å, its initial-state shift in r²SCAN, and the change in that from the perfect film, in eV", "rows": ["Zn 52 (3 O and 1 H, was 4 O) 1.96 0.58 1.02", "O 101 (GaZn2) 2.35 0.49 0.70", "Zn 58 (3 O, was 4 O) 2.50 1.42 1.38", "In 7 (6 O) 2.74 0.10 0.35", "In 5 (6 O) 2.76 -0.22 -0.02", "Zn 48 (4 O) 2.77 0.45 0.68", "O 90 (Ga2Zn) 2.80 0.34 0.15", "Zn 51 (4 O) 2.86 0.12 0.19", "O 120 (GaZn2) 2.90 -0.05 0.25", "O 84 (InGa2) 2.94 0.71 0.20", "O 153 (InGaZn2, was InGaZn) 2.96 -0.02 0.20", "O 85 (InZn3) 2.98 0.64 0.72", "O 100 (In3Zn) 3.12 0.40 0.31", "O 86 (InGaZn) 3.18 0.10 0.15", "Ga 18 (4 O) 3.21 0.13 0.14", "O 146 (In4) 3.23 -0.35 0.15", "Zn 67 (4 O) 3.38 0.04 0.08", "O 160 (Ga2Zn) 3.39 1.02 0.69", "O 106 (InGaZn) 3.41 0.39 0.17", "O 87 (InGaZn) 3.42 0.34 0.33", "Ga 21 (4 O) 3.47 0.18 0.40", "O 140 (GaZn2) 3.65 -0.16 0.17", "O 150 (In3Zn) 3.66 -0.24 0.18", "O 72 (In2Zn2) 3.68 0.14 0.29", "O 117 (InGaZn2) 3.68 -0.28 0.04", "O 145 (GaZn2) 3.74 0.45 0.45", "O 121 (In2Ga) 3.79 -0.02 0.09", "Ga 26 (4 O) 3.81 0.08 0.11", "In 11 (5 O) 3.88 0.41 0.11"]}, "initial-state_shifts_in_r²SCAN_of_the_cell's_88_O_other_than_a_hydroxyl's": {"mean_change_from_the_perfect_film_of_the_18_within_4_Å_eV": 0.29, "greatest_eV": {"here": 1.02, "at_the_same_sites_in_the_perfect_film": 0.7}, "number_over_+0.8_eV": {"here": 2, "at_the_same_sites_in_the_perfect_film": 0}}, "rough_addition_to_the_shifts_beside_the_defect_if_it_were_alone,_with_no_background_or_free_carriers,_as_a_point_charge_in_the_film's_calculated_static_permittivity_eV": 0.45, "mean_seconds_for_one_hole_on_16_vCPUs,_with_the_last_two_starting_from_r²SCAN's_orbitals": {"the start in PBEsol": 240, "r²SCAN": 402, "LAK": 458, "HSE06": 2519}, "run_times": ["r²SCAN ground state, with core levels and field gradients, in VASP, 2 runs (162 to 163 atoms): 692 to 701 s each on 16 vCPUs (AMD EPYC).", "single points with a core hole in r²SCAN, then LAK, then HSE06, in VASP, 2 runs (163 atoms): 3,308 to 3,934 s each on 16 vCPUs (AMD EPYC).", "LAK ground state, with core levels and field gradients, in VASP (163 atoms): 1,028 s on 16 vCPUs (Intel Xeon).", "HSE06 ground state, with core levels and field gradients, in VASP (163 atoms): 2,379 s on 16 vCPUs (AMD EPYC)."]}